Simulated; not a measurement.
{"formula": "K3Bi2(PO4)3", "space_group": "C2/c", "property": "elastic stiffness", "method": {"name": "r²SCAN, from the stresses under strains of about 1% with the atoms relaxed, at 0 K", "program": "dft", "known_error": "In our tests of r²SCAN on semiconductors and insulators without moments, the bulk modulus was typically 6% from the measured one (167 crystals), and the shear modulus 4%, mostly too high (57)."}, "notes": ["The constants are the independent ones, in Voigt's notation, with x along a and y in the plane of a and b.", "The first three moduli are a polycrystal's, as Hill's means of Reuss's and Voigt's bounds, and they give the sound speeds and the Debye temperature. The hydrostatic bulk modulus is a single crystal's, in the limit of zero pressure. The minimum conductivity is Cahill's estimate of what vibrations alone would carry in the same solid fully disordered, at high temperature, and isn't the crystal's.", "An elastically stable crystal can still have unstable vibrations.", "The values leave out spin–orbit coupling.", "The remaining notes are on the crystal's structure and ground state.", "With spin–orbit coupling a gap in r²SCAN is usually too narrow, so it needn't be nearer the real one than the gap without."], "caution": "The crystal's structure or ground state is in some doubt; see the notes after the results.", "structure": {"cell": {"a": 13.73, "b": 13.402, "c": 6.809, "beta": 114.71}, "sites": [["K", "4a", 0, 0, 0], ["K", "4e", 0, 0.224, 0.25], ["K", "4e", 0, 0.4833, 0.25], ["Bi", "8f", 0.238, 0.3554, 0.1688], ["P", "4e", 0, 0.7433, 0.25], ["P", "8f", 0.2409, 0.3933, 0.6373], ["O", "8f", 0.0661, 0.3277, 0.9419], ["O", "8f", 0.0702, 0.1901, 0.679], ["O", "8f", 0.1568, 0.0664, 0.3716], ["O", "8f", 0.1733, 0.338, 0.4215], ["O", "8f", 0.1717, 0.4774, 0.6663], ["O", "8f", 0.2313, 0.1814, 0.1707]], "relaxed_in": "r²SCAN", "starting_structure": "a measured one from the Crystallography Open Database"}, "values": {"bulk_modulus_GPa": 55.3, "shear_modulus_GPa": 33.5, "young_modulus_GPa": 83.7, "poisson_ratio": 0.25, "elastically_stable": true, "elastic_constants_GPa": {"C11": 99.1, "C12": 29.7, "C13": 40.9, "C22": 115, "C23": 26.3, "C33": 112, "C44": 27.5, "C55": 48.3, "C66": 24.7, "C15": 23.6, "C25": 12.2, "C35": 8.2, "C46": 4.1}, "density_g_per_cm3": 4.79, "hydrostatic_bulk_modulus_GPa": 52.8, "bulk_modulus_bounds_GPa": [52.8, 57.8], "shear_modulus_bounds_GPa": [31.7, 35.4], "universal_anisotropy_index": 0.68, "bulk_over_shear_modulus": 1.65, "young_moduli_along_x_y_z_GPa": [73.0, 103, 93.0], "linear_compressibilities_along_x_y_z_per_TPa": [7.56, 6.21, 5.16], "longitudinal_sound_speed_km_per_s": 4.57, "transverse_sound_speed_km_per_s": 2.65, "mean_sound_speed_km_per_s": 2.94, "debye_temperature_K": 361, "minimum_lattice_thermal_conductivity_W_per_m_K": 0.93}, "ground_state": {"method": "r²SCAN", "program": "dft", "energy_above_hull_meV_per_atom": 0, "magnetic_order": "none"}, "notes_on_the_results": {"notes": ["The remaining notes are on the crystal's structure and ground state.", "The ground state's band edges weren't searched for again with spin–orbit coupling, so its gap with that may be too wide.", "Without spin–orbit coupling, a wide gap in r²SCAN of an oxide of Bi is typically within about 10% of the measured edge of absorption."]}, "run_times": {"this_property": ["r²SCAN relaxation in a fixed cell for the elastic constants, 9 runs (40 atoms, 36 k-points): from 26 s (4 steps) to 77 s (7 steps) on 16 vCPUs, summing to 7.2 min."]}}